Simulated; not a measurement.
{"formula": "La3ZnN", "space_group": "Pm-3m", "property": "plasma frequency and Fermi velocity", "method": {"name": "r²SCAN+rVV10", "program": "The DFT code and BoltzTraP2 26.3.1", "known_error": "In our tests on 28 metals, its plasma frequencies missed the measured ones by 13% in the median and were mostly too high, most of all in the magnets Fe and FeSn, at 1.7 and 2.6 times the measured."}, "notes": ["BoltzTraP2 interpolated the bands from 70 irreducible k-points. The sums over the Fermi surface are at 300 K, without spin–orbit coupling. The plasma frequency is Drude's, unscreened. All electrons are taken to have one mean free path λ, which isn't calculated. Correlations that make electrons heavier are left out."], "caution": "The crystal's structure or ground state is in some doubt; see the notes after the results.", "structure": {"cell": {"a": 5.057}, "sites": [["La", "3c", 0, 0.5, 0.5], ["Zn", "1a", 0, 0, 0], ["N", "1b", 0.5, 0.5, 0.5]], "relaxed_in": "r²SCAN+rVV10", "starting_structure": "a calculated one from the Alexandria database"}, "values": {"plasma_frequency_eV": 4.43, "rms_fermi_velocity_1e5_m_per_s": 4.99, "resistivity_times_mean_free_path_1e-16_ohm_m2": 13.0}, "ground_state": {"method": "r²SCAN+rVV10", "program": "dft", "energy_above_hull_meV_per_atom": 55, "magnetic_order": "none"}, "notes_on_the_results": {"notes": ["On their own k-mesh, these sums have 0.78 states per eV and atom at the Fermi level.", "The remaining notes are on the crystal's structure and ground state.", "The crystal lies 55 meV per atom above another structure of this formula, one from OQMD in space group Pnma."]}, "run_times": {"this_property": ["r²SCAN+rVV10 single point with band energies, 2 runs (5 atoms, 500 k-points): 10 s (bands at 35 k-points) and 12 s (bands at 70 k-points) on 4 vCPUs (Intel Xeon).", "r²SCAN+rVV10 single point with band energies (5 atoms, 500 k-points, bands at 320 k-points): 9 s on 16 vCPUs (Intel Xeon).", "BoltzTraP2, band interpolation and Boltzmann transport, 2 runs (5 atoms, 5 bands): 8 s (35 irreducible k-points) and 9 s (70 irreducible k-points) on 4 vCPUs (Intel Xeon).", "Together these used 5.0 vCPU-minutes."]}}